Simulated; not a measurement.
{"fragment": "Ru(chd)", "formula": "RuC6H8", "abbreviations": {"chd": "1,3-cyclohexadiene, C6H8"}, "face": "RuAl(100)", "about": "Part of a network of reactions for the thermal atomic layer deposition of RuAl on itself. The slab was cut from the crystal at rev-vdW-DF2's lattice (a = 2.993 Å), and is 8.8 Å thick, with its lowest 57% of atoms held and Al outermost. In rev-vdW-DF2 it had the lowest surface energy of 8 endings of 5 low-index faces that aren't polar, each in its smallest cell, at chemical potentials midway between those of the film's equilibria with its two neighbouring solids. In rev-vdW-DF2's tests of this slab with Cl, CO and an adatom, a finer k-mesh than the energies' moved an energy of adsorption by up to 0.02 eV (0.9%), a wider cell (where the site was the same) by 0.02 eV (0.9%), and more held layers by 0.02 eV (1.2%), where the percentages are of those energies' mean size.", "method": "Plane-wave PAW DFT. rev-vdW-DF2 made the structures and vibrations, from starts that learned potentials proposed, and r²SCAN+rVV10, optB88-vdW and RPBE are single points on those structures. optB88-vdW is close kin to rev-vdW-DF2, so their agreement shows little, and RPBE has no dispersion, so it binds large fragments too weakly. A star marks what is adsorbed. Each fragment is alone in its cell on a clean face, where a film that grows is crowded and rough. Energies are electronic, with no zero-point energy unless they say so. The slab is Al48Ru36, with its lowest 48 atoms held, in a cell of 1.07 nm² by 27.5 Å, with a dipole correction. Its k-mesh is 2×2 shifted for structures and 3×3 for energies, which are extrapolated from a Gaussian smearing of 0.2 eV. Each energy had a search for lower electronic states. rev-vdW-DF2's also tested for a magnet, and the other methods have spin only where it found one. Free molecules and solids were relaxed in rev-vdW-DF2 too, in cells and meshes of their own, and each method has one cutoff for them and the slab. Atoms count as bonded within 1.22 times the sum of their covalent radii plus 0.1 Å, and hollows of different stacking aren't told apart. Wavenumbers are with the slab held still, so by the reduced mass the stretch of a bond to one of its atoms is too low, by up to about half where that atom is much the lighter.", "search": "The learned potential PET-MAD relaxed 112 starts, which were made by docking it at random sites. It then tried 96 changes to the lowest. Another learned potential relaxed 144 more starts. DFT relaxed 5 of the proposed structures.", "known_errors": ["Against 9 binding energies of H, O and small molecules on Ru, Rh and Ir, derived from measurements, the mean absolute error was 0.33 eV (29% of the mean size) in rev-vdW-DF2, 0.49 (43%) in r²SCAN+rVV10, 0.33 (29%) in optB88-vdW and 0.29 (25%) in RPBE. In rev-vdW-DF2, all of them were too strong. RPBE's error is mostly that of NH₃ and two alkanes, which it binds too weakly or not at all. In rev-vdW-DF2, 7 differences between them of over 0.2 eV (0.61 on average) were 25% off, and 100% had the right sign. So rev-vdW-DF2 missed our pass mark (0.2 eV and 25%, with differences under 50% off and 85% right in sign). Trends between faces are barely tested. No measured case had a halogen, a precursor or a large ligand, or was on Mo or a compound.", "In all 26 whole reactions that were checked against tabulated enthalpies (of metal halides, carbonyls and RuO₄), all four methods put the way from the gaseous precursor to the film too far uphill, by a mean 1.6 to 1.9 eV a molecule (47% to 57% of the mean size). Their spread doesn't show this error, and how it's shared among the steps is unknown.", "A random 75 early fragments were searched again, about three times as hard and from another seed. In rev-vdW-DF2 that found a state over 0.1 eV lower (3% of a mean formation energy) in 6 of them, by at most 0.8 eV. The larger ones among them had had about 50 to 65 starts on PET-MAD, where later ones have 112."], "first_starts_that_became_something_else_on_PET-MAD": {"Ru(CHCHCH2CH2CHCH)*": 1}, "formation_energy_eV": {"reaction": "Ru(solid) + 6 CH4(g) → Ru(chd)* + 8 H2(g)", "rev-vdW-DF2": 5.42, "r²SCAN+rVV10": 6.26, "optB88-vdW": 5.32, "RPBE": 6.79, "range": "1.47 eV, 25% of their mean size (0.94 eV without RPBE)", "signs": "agree"}, "in_rev-vdW-DF2": {"bonded": "Ru to 4 Al and 1 Ru", "bonds_to_the_slab_Å": {"Ru1–Al(s)": [2.43, 2.52, 2.54, 2.64], "Ru1–Ru(s)": [2.81]}, "own_bonds_Å": {"Ru1–C2": 2.16, "Ru1–C4": 2.17, "C2–C4": 1.43, "Ru1–C6": 2.22, "C4–C6": 1.43, "C6–C8": 1.51, "C8–C11": 1.54, "Ru1–C14": 2.22, "C2–C14": 1.43, "C11–C14": 1.51}, "bader_charge_e": -1.52, "bader_charges_e": {"Ru1": -1.18, "C2": -0.1, "C4": -0.1, "C6": -0.11, "C8": 0.05, "C11": 0.05, "C14": -0.11}, "work_function_eV": {"clean": 3.36, "with_it": 3.46}, "d_band_centre_of_the_bonded_atoms_when_clean_eV": -1.24, "largest_move_of_a_slab_atom_Å": 0.12, "wavenumbers_cm-1": "30 48 68 120 131 137 146 260 341 365 425 510 529 584 778 795 804 828 850 880 903 975 981 998 1054 1099 1125 1160 1220 1241 1297 1313 1381 1410 1412 1438 1441 2882 2896 2918 2936 3011 3013 3070 3083", "structure_Å": "Ru1 0.00 0.00 1.47; C2 0.81 -0.46 3.42; H3 1.55 -1.26 3.53; C4 -0.59 -0.76 3.41; H5 -0.95 -1.78 3.51; C6 -1.45 0.34 3.12; H7 -2.52 0.11 2.99; C8 -1.17 1.72 3.68; H9 -1.72 2.47 3.08; H10 -1.59 1.79 4.70; C11 0.34 2.04 3.69; H12 0.55 2.95 3.10; H13 0.67 2.26 4.72; C14 1.16 0.89 3.14; H15 2.23 1.11 3.03; Ru(s) -0.02 0.19 -1.33; Al(s) 0.41 -1.96 0.09; Al(s) -0.42 2.20 0.08; Al(s) 2.03 0.66 0.10; Al(s) -2.11 -0.16 0.10"}, "run_times": ["a search for a fragment's poses with the learned potential PET-MAD (99 atoms): 630 s on 16 vCPUs (AMD EPYC).", "relaxations with a learned potential, and not DFT (99 atoms): 13 s on one shared H100.", "rev-vdW-DF2 relaxation of a slab, 6 runs (84 to 99 atoms): 28 to 377 s each on 16 vCPUs (AMD EPYC).", "rev-vdW-DF2 single point on a slab, with a search for lower electronic states, 3 runs (84 to 99 atoms): 16 to 310 s each on 16 vCPUs (AMD EPYC).", "r²SCAN+rVV10 single point on a slab, with a search for lower electronic states, 2 runs (84 to 99 atoms): 105 to 186 s each on 16 vCPUs (AMD EPYC).", "optB88-vdW single point on a slab, with a search for lower electronic states, 2 runs (84 to 99 atoms): 30 to 61 s each on 16 vCPUs (AMD EPYC).", "RPBE single point on a slab, with a search for lower electronic states, 2 runs (84 to 99 atoms): 25 to 44 s each on 16 vCPUs (AMD EPYC).", "rev-vdW-DF2 force constants of an adsorbate by finite differences in the DFT code, 3 runs (99 atoms): 561 to 622 s each on 16 vCPUs (AMD EPYC)."]}